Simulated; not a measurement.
{"formula": "BaMoO4", "space_group": "I4_1/a", "property": "the electronic and static permittivities, Born charges and optical vibrations at Γ", "method": {"name": "the dielectric response, starting from the crystal as relaxed in PBE", "program": "our DFT code", "run_in": "PBE", "as_run": ["Our DFT code calculated the response to a field and the vibrations at Γ by perturbation theory in PBE, for the relaxed crystal."], "by_quantity": ["birefringence: PBE, of the electrons alone, at long wavelengths; in size", "refractive index: PBE, of the electrons alone, at long wavelengths"], "in_general": "Perturbation theory gives the electronic permittivity and, except in most magnets, the Born charges. Where it can't take the ground state's functional, another stands in. Harmonic vibrations give the ions' part. Against measurements, r²SCAN's electronic permittivity was typically 5% off (HSE06's 2%), at worst 31% high or 66% low, and the top frequency 3%. Across 120 crystals, r²SCAN's static permittivity was typically 4% off below 20, and 21% above. Our DFT code gives the electrons' response and force constants. A repeat uses VASP. Our own scripts take slopes where runs give only forces or Berry phases, impose symmetry and sum rules, find the modes, and apply Gonze and Lee's formulas."}, "notes": ["Our DFT code calculated the response to a field and the vibrations at Γ by perturbation theory in PBE, for the relaxed crystal."], "structure": {"origin_choice": 2, "cell": {"a": 5.66, "c": 12.93}, "sites": [["Ba", "4a", 0, 0.25, 0.125], ["Mo", "4b", 0, 0.25, 0.625], ["O", "16f", 0.1182, 0.0165, 0.7017]], "relaxed_in": "PBE", "starting_structure": "a measured one from the Crystallography Open Database"}, "values": {"electronic_permittivity": 3.49, "static_permittivity": 10.7, "refractive_index": 1.867, "birefringence": 0.01, "lowest_optical_vibration_at_Γ_in_cm⁻¹": 77, "highest_vibration_at_Γ_without_the_longitudinal_shift_in_cm⁻¹": 876, "highest_vibration_at_Γ_with_the_longitudinal_shift_in_cm⁻¹": 880}, "notes_on_the_results": {"notes": ["Electronic permittivity ε∞, with the ions held: 3.50 in the plane of a and b and 3.46 along c, with a mean of 3.49. Well below the gap and above the vibrations, the mean gives a refractive index of 1.867, and the birefringence is 0.010, with the lower index for a field along c.", "Born charges in e, as means over directions: Ba +3.08, Mo +3.85, O −1.73 (principal values −3.28, −1.10 and −0.82).", "Static permittivity, with the ions free and the cell held: 11.4 in the plane of a and b and 9.26 along c, with a mean of 10.7. Of the 7.21 that the ions add to the mean, 3.50 comes from the vibration at 97 cm⁻¹ (kinetic energy 51% O, 36% Ba and 13% Mo), 1.46 from that at 110 cm⁻¹ (53% Ba, 31% Mo and 16% O) and 1.04 from that at 128 cm⁻¹ (69% O, 18% Ba and 14% Mo). The polar vibrations' mean frequency, weighted by what each adds and taken over inverse squares, is 113 cm⁻¹.", "Optical vibrations at Γ, without the longitudinal shift, run from 77 to 876 cm⁻¹, and number 33. The lowest one's kinetic energy is 78% Ba, 12% O and 11% Mo, and the highest one's 100% O. With the field that a long polar wave brings, the highest frequency in any direction is 880 cm⁻¹, and that vibration's kinetic energy is 79% O and 21% Mo."]}, "run_times": {"this_calculation": ["Our DFT code, PBE DFPT Γ-point phonons, permittivity and Born charges with their ground state (12 atoms, 4×4×4 k-mesh): 62 s on 16 vCPUs (Intel Xeon)."]}}